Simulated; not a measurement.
{"formula": "Cs3Rb2I5", "space_group": "C2/m", "property": "spin–orbit splittings at the band edges", "method": {"name": "r²SCAN with spin–orbit coupling", "program": "dft", "known_error": "In our tests on 11 semiconductors with no atom heavier than tellurium, r²SCAN's split-off energies were typically 5% under the measured ones (in Carrier and Wei, arXiv:cond-mat/0403409), while its gaps are usually too narrow, and its spin splittings have had only one test against measurement (Sakano et al., arXiv:1205.3005)."}, "notes": ["The bands, and so the gap, were made self-consistent with spin–orbit coupling, with no atom moved.", "The crystal has an inversion, which with time reversal keeps every level twofold, so no band's spins are split.", "The remaining notes are on the crystal's structure and ground state.", "The gap of a halide in r²SCAN+rVV10 is typically 25 to 35% too narrow, by our tests.", "With spin–orbit coupling a gap in r²SCAN+rVV10 is usually too narrow, so it needn't be nearer the real one than the gap without."], "caution": "Some of these results are doubtful; see the notes after them.", "values": {"r²SCAN_gap_without_the_coupling_eV": 4.53, "r²SCAN_gap_with_the_coupling_eV": 4.22, "valence_top_at": "Γ", "conduction_bottom_at": "Γ", "valence_spin_splitting_meV": 0, "valence_spin_splitting_coefficient_α_eV_Å": 0, "conduction_spin_splitting_meV": 0, "conduction_spin_splitting_coefficient_α_eV_Å": 0}, "structure": {"cell": {"a": 17.621, "b": 5.316, "c": 13.07, "beta": 119.62}, "sites": [["Cs", "2a", 0, 0, 0], ["Cs", "4i", 0.206, 0, 0.7975], ["Rb", "4i", 0.4019, 0, 0.5952], ["I", "2c", 0, 0, 0.5], ["I", "4i", 0.1959, 0, 0.3132], ["I", "4i", 0.4031, 0, 0.1102]], "relaxed_in": "r²SCAN+rVV10", "starting_structure": "a calculated one from the Alexandria database"}, "ground_state": {"method": "r²SCAN+rVV10", "program": "dft", "energy_above_hull_meV_per_atom": 28, "magnetic_order": "none"}, "notes_on_the_results": {"notes": ["Without the coupling, the valence edge at Γ has three levels within 9.0 meV. With it, the second pair of levels there lies 7.3 meV lower than the first, and the third 243 meV lower. The closest fit to one threefold level has a split-off energy of 240 meV. That doesn't count as a value, since without the coupling another level lies only 191 meV beyond them, and may be among those pairs.", "Without the coupling, the conduction edge isn't a threefold level that lies clear of the other bands, so it gets no split-off energy."]}, "run_times": {"this_property": ["r²SCAN single point (10 atoms, 24 k-points): 17 s on 4 vCPUs (Intel Xeon).", "r²SCAN single point (10 atoms, 108 k-points): 10 s on 16 vCPUs (Intel Xeon).", "r²SCAN single point with band energies (10 atoms, 24 k-points, bands at 61 k-points): 15 s on 16 vCPUs (Intel Xeon).", "r²SCAN single point with band energies (10 atoms, 24 k-points, bands at 5 k-points): 14 s on 4 vCPUs (Intel Xeon).", "r²SCAN+SOC single point with band energies (10 atoms, 24 k-points, with a search for the band edges over many further k-points): 26 s on 16 vCPUs (Intel Xeon).", "Together these used 16 vCPU-minutes."]}}